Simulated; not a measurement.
{"formula": "Li2MgSnBr6", "space_group": "R3", "property": "effective masses", "method": {"name": "r²SCAN+rVV10 without spin–orbit coupling or phonons, as the bare bands' conductivity masses, averaged over each edge's carriers at 300 K", "program": "The DFT code and BoltzTraP2 26.3.1", "known_error": "We have no test on bands as narrow as its holes', whose masses depend strongly on the functional, and whose real carriers often hop as small polarons, while in our tests the electrons' masses of 12 semiconductors were 8% off HSE06's."}, "notes": ["A carrier's mass is the harmonic mean over directions.", "The distance to the next band is the least at one k-point, among the states within 0.1 eV of the edge.", "Spin–orbit coupling on its heavy atoms can change the masses markedly.", "Coordinates of k are in the reciprocal axes of the conventional cell.", "The remaining notes are on the crystal's structure and ground state.", "The gap of a halide in r²SCAN+rVV10 is typically 25 to 35% too narrow, by our tests."], "caution": "Some of these results are doubtful; see the notes after them.", "structure": {"cell": {"a": 6.903, "c": 19.032}, "sites": [["Li", "3a", 0, 0, 0], ["Li", "3a", 0, 0, 0.493], ["Mg", "3a", 0, 0, 0.6842], ["Sn", "3a", 0, 0, 0.1904], ["Br", "9b", 0.0014, 0.3353, 0.7541], ["Br", "9b", 0.0145, 0.6313, 0.2608]], "relaxed_in": "r²SCAN+rVV10", "starting_structure": "a calculated one from the Alexandria database"}, "values": {"electron_mass_mₑ": 0.86, "electron_masses_by_direction_mₑ": {"in the ab plane": 0.63, "along c": 3.6}, "electron_density_of_states_mass_mₑ": 1.1, "effective_density_of_conduction_states_at_300_K_per_cm3": 3e+19, "conduction_bottom_at": "zone-boundary point k = (0, 0, 1.5)", "distance_to_the_next_conduction_band_eV": 0.45, "hole_mass_mₑ": 3.6, "hole_masses_by_direction_mₑ": {"in the ab plane": 2.6, "along c": 14}, "hole_density_of_states_mass_mₑ": 13, "effective_density_of_valence_states_at_300_K_per_cm3": 1.2e+21, "valence_top_at": "near k = (0.28, −0.17, 0.61)", "distance_to_the_next_valence_band_eV": 0.93}, "ground_state": {"method": "r²SCAN+rVV10", "program": "dft", "energy_above_hull_meV_per_atom": 45, "magnetic_order": "none"}, "notes_on_the_results": {"notes": ["HSE06 puts the valence top near k = (0, 0.2, 1), so the holes' masses may differ from these."]}, "run_times": {"this_property": ["r²SCAN+rVV10 single point with band energies, 2 runs (10 atoms, 50 k-points): 12 s (bands at 1 k-point) and 15 s (bands at 40 k-points) on 4 vCPUs (Intel Xeon).", "r²SCAN+rVV10 single point with band energies, 4 runs (10 atoms, 50 k-points): from 15 s (bands at 279 k-points) to 20 s (bands at 320 k-points) on 16 vCPUs (Intel Xeon), summing to 69 s.", "BoltzTraP2, band interpolation and Boltzmann transport (10 atoms, 3 bands, 545 irreducible k-points): 4 s on 4 vCPUs (AMD EPYC).", "Together these used 20 vCPU-minutes."]}}